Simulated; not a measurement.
{"formula": "C22H28N6O8Zn", "space_group": "P-1", "property": "orbital make-up of the electronic states", "method": {"name": "r²SCAN+rVV10, with Löwdin's projections of the states", "program": "our DFT code", "known_error": "In our tests on 61 crystals, our DFT code and VASP agreed within 0.05 eV on a centre and 1 point on a share nine times in ten, but another choice of orbitals often changes a share by 10 to 60% of itself, and typically moves a centre by 0.1 eV, or by 0.3 for an early metal's d and 0.7 for a metal's p."}, "notes": ["Our DFT code projects the states on free atoms' orbitals, made orthogonal by Löwdin's method, and our own script averages over energy, so counts and shares are approximate.", "A shell's centre is the mean energy of the middle 80% of its filled states, over all its element's atoms, and its marks are the means around their 10% and 90% points. Its count includes its share of the bonds, so a formally empty shell has one too.", "In our tests against measurement (in arXiv:1505.05245 and arXiv:2007.11150), r²SCAN put the d states of Zn and Cd 1.6 to 3.2 eV too high.", "Energies are from the valence-band top, and states are counted down to −12 eV, or −17 for Zn 3d. A shell may have gaps between its marks, so its centre is a mean and needn't be a level. Weight in a distant band can pull a mark far out, and the centre too.", "The shares of the highest filled and the lowest empty state are means over any states that are degenerate with them. Those within 0.3 eV can differ, since a flatter band nearby can outweigh that state.", "The rest of the states lies in shells that aren't named, such as most elements' outer s, or in no orbital, as between the atoms. Most metals' empty p shells aren't projected on, so their neighbours' counts and shares take in part of that weight.", "The remaining notes are on the crystal's structure and ground state.", "The gap in r²SCAN+rVV10 is typically 20 to 30% too narrow, by our tests."], "caution": "Some of these results are doubtful; see the notes after them.", "structure": {"cell": {"a": 6.164, "b": 6.92, "c": 13.536, "alpha": 89.47, "beta": 81.11, "gamma": 75.9}, "sites": [["N", "2i", 0.1626, 0.9905, 0.8522], ["N", "2i", 0.2308, 0.9446, 0.6912], ["N", "2i", 0.4364, 0.8893, 0.7214], ["H", "2i", 0.0088, 0.3386, 0.075], ["H", "2i", 0.0797, 0.4385, 0.202], ["H", "2i", 0.0666, 0.8349, 0.4183], ["H", "2i", 0.1098, 0.9404, 0.2349], ["H", "2i", 0.1356, 0.068, 0.407], ["H", "2i", 0.2136, 0.2999, 0.9904], ["H", "2i", 0.2552, 0.3901, 0.3499], ["H", "2i", 0.307, 0.6556, -0.0153], ["H", "2i", 0.268, 0.7585, 0.5688], ["H", "2i", 0.3382, 0.734, 0.0904], ["H", "2i", 0.3468, 0.986, 0.5444], ["H", "2i", 0.3852, 0.3421, 0.4703], ["H", "2i", 0.4376, 0.7023, 0.3768], ["H", "2i", 0.5143, 0.8892, 0.868], ["Zn", "1a", 0, 0, 0], ["C", "2i", 0.0097, 0.9914, 0.4432], ["C", "2i", 0.0253, 0.5167, 0.7263], ["C", "2i", 0.0519, 0.4841, 0.546], ["C", "2i", 0.0684, 0.0048, 0.7694], ["C", "2i", 0.0753, 0.4578, 0.3591], ["C", "2i", 0.2192, 0.9184, 0.5861], ["C", "2i", 0.257, 0.4324, 0.7208], ["C", "2i", 0.2828, 0.3924, 0.5418], ["C", "2i", 0.3699, 0.4088, 0.8124], ["C", "2i", 0.3834, 0.3675, 0.6273], ["C", "2i", 0.3877, 0.9192, 0.8191], ["O", "2i", 0.143, 0.234, 0.0465], ["O", "2i", 0.2498, 0.4815, 0.8951], ["O", "2i", 0.2893, 0.7765, 0.0249], ["O", "2i", 0.4253, 0.6815, 0.1974]], "relaxed_in": "r²SCAN+rVV10", "starting_structure": "a measured one from the Crystallography Open Database"}, "values": {"filled_shells": {"N 2p": {"electrons_per_atom": 3.4, "centre_eV": -4.52, "lower_mark_eV": -10.0, "upper_mark_eV": -1.3}, "H 1s": {"electrons_per_atom": 0.6, "centre_eV": -5.88, "lower_mark_eV": -9.5, "upper_mark_eV": -2.7}, "Zn 3d": {"electrons_per_atom": 10.0, "centre_eV": -3.93, "lower_mark_eV": -5.2, "upper_mark_eV": -1.8}, "C 2p": {"electrons_per_atom": 2.7, "centre_eV": -4.84, "lower_mark_eV": -9.4, "upper_mark_eV": -1.1}, "O 2p": {"electrons_per_atom": 4.9, "centre_eV": -3.29, "lower_mark_eV": -7.3, "upper_mark_eV": -0.5}}, "shares_within_0.3_eV_of_the_valence_band_top_percent": {"C 2p": 85, "O 2p": 12, "N 2p": 2, "the rest": 1}, "shares_within_0.3_eV_of_the_conduction_band_bottom_percent": {"C 2p": 84, "O 2p": 11, "H 1s": 1, "the rest": 4}, "shares_of_the_highest_filled_state_percent": {"C 2p": 85, "O 2p": 11, "N 2p": 3, "the rest": 1}, "shares_of_the_lowest_empty_state_percent": {"C 2p": 84, "O 2p": 11, "H 1s": 1, "N 2p": 1, "the rest": 4}}, "ground_state": {"method": "r²SCAN+rVV10", "program": "our DFT code", "energy_above_hull_meV_per_atom": 160, "magnetic_order": "none"}, "notes_on_the_results": {"notes": ["What a shell has below the lowest energy that is counted, as in the 2s bands of N, O and F, is left out, so its count can be short. That limit may run through a band here, so the marks and centres of N 2p may depend on it.", "The remaining notes are on the crystal's structure and ground state.", "Its volume ends 6% smaller than in the measured structure from which it began. The calculation leaves out thermal and zero-point expansion."]}, "run_times": {"this_property": ["Our DFT code, r²SCAN+rVV10 single point with density of states (65 atoms, 60 k-points, 450-point k-mesh for the density of states): 2.7 min on 16 vCPUs (AMD EPYC)."]}}